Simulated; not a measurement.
{"formula": "KNaBi2Ti4O12", "space_group": "Amm2", "property": "effective masses", "method": {"name": "r²SCAN without spin–orbit coupling or phonons, as the bare bands' conductivity masses, averaged over each edge's carriers at 300 K", "program": "The DFT code and BoltzTraP2 26.3.1", "known_error": "Without spin–orbit coupling, masses in compounds of Tl, Pb, Bi, Po or At can be far off, and in our tests on two lead chalcogenides were about four times the measured ones or more."}, "notes": ["A carrier's mass is the harmonic mean over directions.", "The distance to the next band is the least at one k-point, among the states within 0.1 eV of the edge.", "Spin–orbit coupling on its heavy atoms can change the masses markedly.", "Values are capped at 50 mₑ. A heavier mass is only rough, and the interpolation's noise can make it far too light.", "The calculated cell is nearly 2 copies of a smaller one. That folds the bands, so the next band can be the same one, brought from another wavevector.", "The remaining notes are on the crystal's structure and ground state.", "With spin–orbit coupling a gap in r²SCAN is usually too narrow, so it needn't be nearer the real one than the gap without."], "caution": "The crystal's structure or ground state is in some doubt; see the notes after the results.", "structure": {"cell": {"a": 7.62, "b": 7.616, "c": 8.847}, "sites": [["K", "2a", 0, 0, 0.0043], ["Na", "2b", 0.5, 0, 0.4597], ["Bi", "2a", 0, 0, 0.4354], ["Bi", "2b", 0.5, 0, 0.9447], ["Ti", "8f", 0.2521, 0.2535, 0.2384], ["O", "4c", 0.2426, 0, 0.283], ["O", "4c", 0.2594, 0, 0.8008], ["O", "4d", 0, 0.2417, 0.2879], ["O", "4e", 0.5, 0.2427, 0.7969], ["O", "8f", 0.2554, 0.2355, 0.5432]], "relaxed_in": "r²SCAN", "starting_structure": "a calculated one from the Materials Project"}, "values": {"electron_mass_mₑ": 1.2, "electron_masses_by_direction_mₑ": {"along b": 0.79, "along a": 0.79, "along c": "over 50"}, "electron_density_of_states_mass_mₑ": 3.2, "effective_density_of_conduction_states_at_300_K_per_cm3": 1.4e+20, "distance_to_the_next_conduction_band_eV": 0.07, "hole_mass_mₑ": 1.6, "hole_masses_by_direction_mₑ": {"along b": 1.1, "along a": 1.1, "along c": "over 50"}, "hole_density_of_states_mass_mₑ": 3.9, "effective_density_of_valence_states_at_300_K_per_cm3": 1.9e+20, "distance_to_the_next_valence_band_eV": 0.11}, "ground_state": {"method": "r²SCAN", "program": "dft", "energy_above_hull_meV_per_atom": 20, "magnetic_order": "none"}, "notes_on_the_results": {"notes": ["Electrons: 0.79 mₑ along b, 0.79 along a and over 120 along c, with a harmonic mean of 1.18. Their density-of-states mass, with all bands and valleys, is 3.18 mₑ. At the edge's own wavevector, the next band lies 0.90 eV higher. Among the states within 0.1 eV of the edge, that vertical distance falls to about 0.07 eV.", "Holes: 1.08 mₑ along b, 1.08 along a and 170 along c, with a harmonic mean of 1.61. Their density-of-states mass, with all bands and valleys, is 3.85 mₑ. At the edge's own wavevector, the next band lies 0.29 eV lower. Among the states within 0.1 eV of the edge, that vertical distance falls to about 0.11 eV.", "The remaining notes are on the crystal's structure and ground state.", "Learned potentials relaxed some other structures of this formula and put them higher, and DFT didn't calculate them, so one may still be lower.", "Without spin–orbit coupling, a wide gap in r²SCAN of an oxide of Bi is typically within about 10% of the measured edge of absorption."]}, "run_times": {"this_property": ["r²SCAN single point with band energies, 5 runs (20 atoms, 36 k-points): from 7 s (bands at 42 k-points) to 86 s (bands at 249 k-points) on 16 vCPUs, summing to 3.8 min.", "r²SCAN single point with band energies (20 atoms, 36 k-points, bands at 1 k-point): 10 s on 4 vCPUs (Intel Xeon).", "BoltzTraP2, band interpolation and Boltzmann transport (20 atoms, 6 bands, 499 irreducible k-points): 7 s on 4 vCPUs (AMD EPYC).", "Together these used 62 vCPU-minutes."]}}